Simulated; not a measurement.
{"formula": "ZrZn2", "space_group": "Fd-3m", "property": "relaxed structure and ground state", "method": {"name": "PBEsol", "program": "dft", "in_general": "The crystal is relaxed with density functional theory in a plane-wave PAW code, using PBEsol, a GGA functional, with spin. DFT starts from a learned potential's guess (PET-MAD or PET-OMat) where that lies near the starting structure, and from the starting structure too where the guess goes far. A few collinear magnetic orders are tried wherever a moment survives, and the relaxation keeps the starting symmetry unless such an order lowers it. All this is at 0 K, for perfectly ordered crystals, without zero-point energy, spin–orbit coupling, a Hubbard U or long-range dispersion forces."}, "values": {"volume_Å3_per_atom": 16.1, "density_g_per_cm3": 7.63, "formation_energy_eV_per_atom": -0.326, "band_gap_eV": 0.0, "magnetic_order": "ferromagnetic", "net_spin_moment_μB_per_formula_unit": 0.8, "largest_atomic_spin_moment_μB": 0.48}, "structure": {"origin_choice": 2, "cell": {"a": 7.284}, "sites": [["Zr", "8a", 0.125, 0.125, 0.125], ["Zn", "16d", 0.5, 0.5, 0.5]], "relaxed_in": "PBEsol", "starting_structure": "a measured one from the Crystallography Open Database", "before_relaxation": {"space_group": "Fd-3m", "origin_choice": 2, "cell": {"a": 7.397}, "sites": [["Zr", "8a", 0.125, 0.125, 0.125], ["Zn", "16d", 0.5, 0.5, 0.5]]}}, "measured": ["Measured at an unlisted temperature: a = 7.397 Å (Schreurs et al., Materials Research Bulletin 24, 1141, 1989; COD 1540924). The relaxed volume is 4.5% smaller."], "notes_on_the_results": {"notes": ["Relaxed ZrZn₂: space group Fd-3m, 6 atoms in the primitive cell, 16.10 Å³ per atom, 7.63 g/cm³", "Neighbours: Zr has 12 Zn at 3.02 Å and 4 Zr at 3.15 Å. Zn has 6 Zn at 2.58 Å and 6 Zr at 3.02 Å [icosahedron].", "Formation energy: −0.326 eV per atom, from hcp Zr (space group P6_3/mmc) and hcp Zn (space group P6_3/mmc).", "Magnetism: ferromagnetic, with a net moment of 0.80 μB per formula unit (μ₀M = 0.194 T). The moments within atomic spheres, whose radii are about 0.4 of each atom's shortest bond and so grow with it, are Zr 0.48 μB.", "This is the lowest state found from seven collinear starts. On the structure relaxed from parallel spins, rougher runs with fewer k-points give the states these energies in meV per Zr, by the share of Zr–Zr pairs that are opposed: parallel, 0; 1/4 at 3.15 Å and 7/12 at 6.04 Å (0.3 μB on Zr), +17.9; 1/4 at 3.15 Å and 3/4 at 6.04 Å (0.3 μB on Zr), +23; no moments, +32. With each relaxed and with the full k-points, the best other state of short period lies 19.2 meV per Zr higher. An order that turns over less often, as with two layers up and two down, or unevenly, as with one spin in four, lies closer to parallel spins, at +17.9 meV per Zr with the full k-points, but isn't counted as the best other state.", "Band gap (PBEsol): none, so it is a metal. The density of states at the Fermi level, averaged over about 0.1 eV, is 0.67 per eV per atom. Its spin polarisation is 52%, in favour of the minority spin."]}, "run_times": {"this_calculation": ["PBEsol single point, 10 runs: from 3 s (6 atoms, 7×7×7 k-mesh, light settings) to 14 s (12 atoms, 512 k-points, spin-polarised) on 4 vCPUs (AMD EPYC), summing to 69 s.", "PBEsol single point, 2 runs (24 atoms, spin-polarised): 8 s (108 k-points, light settings) and 20 s (256 k-points) on 16 vCPUs (AMD EPYC).", "PBEsol relaxation (6 atoms, 7×7×7 k-mesh, spin-polarised, 5 steps): 6 s on 4 vCPUs (AMD EPYC).", "PBEsol relaxation, 2 runs (spin-polarised, 4 steps): 9 s (12 atoms, 512 k-points) and 62 s (24 atoms, 256 k-points) on 16 vCPUs.", "PBEsol single point (6 atoms, 7×7×7 k-mesh, spin-polarised, light settings): 6 s on 4 vCPUs (AMD EPYC).", "PBEsol single point with band energies (6 atoms, 1,024 k-points, bands at 96 k-points, spin-polarised): 8 s on 4 vCPUs (AMD EPYC).", "Together these used 32 vCPU-minutes."]}}